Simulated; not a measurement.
{"formula": "LaGdO2", "space_group": "R-3m", "property": "altermagnetism and spin splitting", "method": {"name": "r²SCAN", "program": "dft", "known_error": "Its classing of a given order agreed with a second analysis for all 137 antiferromagnets in our tests, so it is as sure as the calculated order and structure."}, "notes": ["The remaining notes are on the crystal's structure and ground state.", "Without a U, r²SCAN can turn an insulating oxide or halide with moments into a metal.", "r²SCAN can choose the wrong magnetic order in a metal."], "values": {"is_altermagnet": false, "largest_spin_moment_within_a_sphere_μB": 6.86}, "structure": {"cell": {"a": 3.508, "c": 17.949}, "sites": [["La", "3a", 0, 0, 0], ["Gd", "3b", 0, 0, 0.5], ["O", "6c", 0, 0, 0.2347]], "relaxed_in": "r²SCAN", "starting_structure": "a calculated one from the Alexandria database"}, "ground_state": {"method": "r²SCAN", "program": "dft", "energy_above_hull_meV_per_atom": 32, "magnetic_order": "antiferromagnetic"}, "notes_on_the_results": {"notes": ["In the calculated order, spins are opposed in 2/3 of the Gd–Gd pairs at 3.51 Å. The real crystal's pattern can be another.", "It isn't an altermagnet, since a translation takes one spin's atoms to the other's, which makes the two spins' bands the same at every k-point. None of the orders that were searched is one."]}}